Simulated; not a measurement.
{"formula": "Hf3Ru2Zn", "space_group": "P4/mmm", "property": "Mössbauer parameters", "of": {"nucleus": "99Ru"}, "method": {"name": "r²SCAN", "program": "dft", "known_error": "In our tests its isomer shifts missed 11 measured ones by 0.06 mm/s on average, of a range of 1.9."}, "notes": ["The parameters are for atoms at rest. Velocities are for the γ ray of 89.4 keV. The coupling is eQVzz, for the excited level's tabulated quadrupole moment Q of +231 mb (Stone, IAEA, INDC(NDS)-0833, 2021).", "The isomer shift is against Ru metal, from the density at the nucleus by a straight line that is fitted to the measured shifts of 11 sites. Four of those are complex ions, which we calculated in salts of our own choice. We haven't compared this nucleus's calculated couplings with measured ones.", "Spin–orbit coupling is left out, which can move the gradients at and beside Hf. In our tests it moved some heavy elements' by next to nothing, and Bi's in Bi₂Se₃ by over half."], "structure": {"cell": {"a": 3.241, "c": 9.787}, "sites": [["Hf", "1a", 0, 0, 0], ["Hf", "2g", 0, 0, 0.3283], ["Ru", "2h", 0.5, 0.5, 0.1661], ["Zn", "1d", 0.5, 0.5, 0.5]], "relaxed_in": "r²SCAN", "starting_structure": "a calculated one, made by putting other elements into a structure from the Materials Project or the Crystallography Open Database and relaxing it with the learned potential PET-OMat"}, "values": {"sites": {"Ru": {"isomer_shift_mm_per_s": -0.04, "quadrupole_coupling_mm_per_s": -0.07, "Vzz_1e21_V_per_m2": -0.85, "asymmetry": 0, "Vzz_axis": "along c"}}}, "ground_state": {"method": "r²SCAN", "program": "dft", "energy_above_hull_meV_per_atom": 13, "magnetic_order": "none"}, "notes_on_the_results": {"notes": ["By Löwdin's projections, Ru's d orbitals hold 7.40 electrons, and dxy + dx²−y² − (dxz + dyz)/2 − dz² is −0.01, with z along the axis of Vzz. These counts move charge from anions to cations, so they compare only between sites with like neighbours, and to about 0.03 electron. A positive imbalance makes Vzz more positive, but uneven p orbitals, which aren't counted, often outweigh it."]}, "run_times": {"this_property": ["r²SCAN single point with electric field gradients (6 atoms, 3,888 k-points): 17 s on 16 vCPUs (AMD EPYC).", "r²SCAN single point with electric field gradients (6 atoms, 1,800 k-points): 28 s on 4 vCPUs (AMD EPYC).", "r²SCAN single point (6 atoms, 864 k-points): 23 s on 4 vCPUs (AMD EPYC).", "Together these used 7.9 vCPU-minutes."]}}